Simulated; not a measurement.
{"material": "amorphous SiO₂/largely crystalline HfO₂ with an oxide layer of 75% La and 25% P", "family": "dipole layers between amorphous silica and largely crystalline hafnia", "design": {"dopant": "La", "codopant": "P", "share": 25}, "added_cations_1e14_per_cm2": {"La": 5.44, "P": 1.81}, "method": "Learned potentials made this structure. NEP89 quenched the two films, and PET-MAD relaxed them, and then, with every mass set to 25 u, melted the middle of the stack at 5000 K, held it at 3200 K for 4.5 ps, cooled it to 1400 K in 9 ps and then to 100 K, and relaxed it. r²SCAN at 500 eV (PAW, Γ point, dipole correction) then relaxed it for up to 12 steps, towards 0.12 eV/Å. Atoms tagged 0 stayed where the potentials put them, and those tagged 2 moved as one body. The undoped stacks' and crystalline oxides' values were calculated beforehand in the DFT code, with the same PAW files. A threshold shift is the vacuum step of a blank, which is the same stack with a layer of HfO₂, less this stack's. In trials with P alone, no chain of bonds joined the silica to the hafnia in 3 of 16 cells. The shift of such a cell is that of two separate faces with the oxide between them, and not of a bonded gate stack.", "check_against_measurements": "This method missed its check: for six elements, differences between mean shifts were 0.32 V off, where 0.25 was allowed and predicting no change gives 0.44. That supports a large change's direction, and not its size. The other quantities are unchecked. No measured shift was compared for P.", "limits": "There is no silicon channel, gate metal or fixed charge, and the layer was put at the interface by hand. The potentials have no explicit long-range electrostatics. PET-MAD's energies favour large dipoles more than r²SCAN's do, so it probably exaggerates differences between layers. The slab's free faces can set its gap. The melt's height is fixed by an assumed volume for each oxide, which the added thickness mostly repeats.", "note": "This is one small glass. Its step scatters from glass to glass by 0.6 to 1.2 V, depending on the layer, so only the mean of many is a prediction. A state's shares are as the DFT code divides it among the atoms, and another division would give other shares.", "zero_of_the_shifts": "The blank only adds HfO₂ to HfO₂, which should shift nothing, yet its vacuum step lies 0.26 ± 0.05 V from that of the stack with no layer, for an unknown cause. So the zero of these shifts is unsure by about that much, and those from the blank were mostly more negative than the measured ones.", "threshold_shift_of_all_cells_V": {"mean": -0.515, "standard_error": 0.074, "cells": 128, "mean_from_the_stack_with_no_layer": -0.25}, "r2SCAN": {"vacuum_step_hafnia_less_silica_eV": -0.181, "slab_gap_eV": 4.217, "highest_filled_state_shares": {"O": 0.95, "Si": 0.0, "Hf": 0.04, "La": 0.0, "P": 0.0}, "lowest_empty_state_shares": {"O": 0.65, "Si": 0.24, "Hf": 0.01, "La": 0.1, "P": 0.0}, "threshold_shift_V": -1.61, "largest_force_left_eV_per_angstrom": 0.095, "dopants": {"La": {"effective_coordination_number": 5.18, "oxygen_bond_angstrom": 2.405, "share_of_its_oxygens_on_Si": 0.25, "share_of_its_oxygens_on_Hf": 0.58}, "P": {"effective_coordination_number": 3.98, "oxygen_bond_angstrom": 1.543, "share_of_its_oxygens_on_Si": 0.0, "share_of_its_oxygens_on_Hf": 0.38}}, "Si_O_Si_bridges": 43, "oxygens_on_one_Si": 9, "O_O_bonds": 0}, "structure_from_the_learned_potentials": {"cell_angstrom": [10.5, 10.5, 30.0], "elements": "O O Si O Si O Si O O O O Si O Si O O Si O O O O O O Si O O O O Si O O O Si Si Si O O Si O O Si O Si O O Si Si O O Si O Si Si O Si Si O O O O O O O O O O O Si O O Si Si Hf O O Hf O Hf Hf O O O O O O Hf O Hf O O O O O Hf Hf O Hf Hf O O Hf Hf O O Hf Hf Hf O O Hf O Hf O O O O O O Hf Hf O O O Hf O Hf O O O O O O O O O O O O Hf O O O Hf Hf La O O La O La O O O O O P O La P La O O O La O O", "tags": "1110001100010010101011111100111101111010010011000101000010111001101101012222221122122222112122221221112112112121112222121212112111211111211211211111111111111111111111", "positions_angstrom": [[7.645, 7.071, 12.439], [3.282, 5.319, 10.215], [8.643, 7.241, 11.248], [10.055, 2.446, 9.087], [4.059, 4.326, 6.137], [10.076, 6.903, 7.928], [4.552, 5.795, 11.112], [6.532, 3.838, 18.818], [9.13, 8.247, 6.05], [6.52, 6.773, 7.892], [8.006, 0.011, 5.982], [4.43, 8.79, 10.854], [5.602, 4.932, 6.071], [1.937, 6.441, 5.829], [1.294, 7.541, 9.863], [5.473, 0.71, 6.719], [6.008, 3.521, 12.462], [7.048, 4.171, 8.124], [1.414, 3.781, 20.288], [9.766, 10.467, 7.835], [9.047, 0.451, 10.344], [5.814, 8.488, 10.124], [3.417, 9.441, 9.741], [2.969, 0.489, 9.424], [6.848, 3.457, 10.992], [5.883, 9.442, 16.173], [3.003, 5.303, 5.291], [2.064, 6.485, 7.454], [0.606, 7.511, 11.306], [6.891, 3.783, 13.752], [2.007, 3.318, 9.294], [5.186, 2.066, 12.627], [3.913, 1.186, 6.563], [3.342, 2.623, 17.303], [6.255, 4.116, 9.606], [4.612, 9.926, 12.064], [4.871, 4.735, 12.296], [9.46, 9.825, 6.345], [4.826, 3.364, 9.401], [7.665, 1.368, 8.176], [1.809, 9.397, 6.086], [8.111, 7.503, 9.76], [6.841, 5.403, 7.068], [6.835, 9.361, 8.095], [1.561, 7.88, 12.466], [0.938, 2.318, 9.915], [6.793, 7.977, 8.95], [0.389, 10.054, 5.561], [3.007, 0.001, 5.854], [4.098, 1.028, 12.074], [3.948, 2.685, 5.844], [3.393, 4.103, 9.141], [1.074, 7.456, 8.289], [0.328, 6.162, 5.524], [9.141, 1.09, 8.851], [9.542, 6.713, 6.402], [2.671, 1.046, 12.896], [3.537, 4.511, 7.617], [3.803, 1.335, 10.529], [8.131, 10.215, 12.72], [5.856, 5.654, 10.109], [3.166, 1.264, 8.009], [1.465, 8.93, 7.649], [0.855, 2.591, 11.505], [4.19, 7.331, 11.555], [2.218, 7.992, 5.324], [9.742, 8.623, 11.374], [1.098, 1.6, 12.762], [8.254, 5.712, 6.288], [1.409, 0.748, 9.766], [6.946, 0.243, 7.225], [9.365, 10.248, 11.757], [9.856, 8.811, 24.272], [2.852, 2.313, 22.703], [8.101, 4.717, 24.699], [8.104, 0.903, 23.184], [9.85, 2.316, 22.7], [4.603, 0.903, 23.187], [7.14, 7.663, 17.235], [8.112, 1.112, 21.01], [2.852, 7.561, 22.687], [1.104, 9.955, 24.704], [7.943, 8.92, 20.875], [8.107, 9.96, 24.704], [9.854, 5.034, 22.884], [6.354, 8.812, 24.276], [6.352, 10.288, 22.894], [1.106, 6.149, 23.167], [5.023, 7.282, 16.821], [6.558, 1.182, 18.858], [4.6, 9.959, 24.709], [1.107, 1.298, 21.042], [9.859, 7.562, 22.684], [2.854, 3.567, 24.285], [6.353, 3.57, 24.28], [8.102, 2.274, 24.656], [4.758, 5.1, 19.174], [9.852, 3.568, 24.282], [9.855, 10.288, 22.888], [8.062, 6.344, 21.005], [0.191, 2.11, 15.991], [8.166, 5.123, 19.248], [4.605, 2.272, 24.66], [4.571, 3.642, 20.501], [6.266, 7.802, 20.58], [1.104, 0.902, 23.182], [9.898, 2.433, 20.34], [8.814, 2.831, 16.038], [1.104, 7.513, 24.642], [9.644, 7.79, 20.692], [1.104, 4.711, 24.7], [0.938, 5.407, 19.148], [7.504, 7.405, 15.255], [4.614, 1.162, 21.001], [6.354, 5.035, 22.879], [8.107, 7.519, 24.638], [6.349, 2.314, 22.7], [2.856, 5.032, 22.886], [2.974, 7.585, 20.554], [8.104, 6.152, 23.165], [4.699, 6.334, 21.026], [4.605, 4.716, 24.7], [9.745, 6.635, 19.06], [2.854, 8.81, 24.274], [1.038, 6.646, 20.939], [8.185, 10.265, 19.295], [1.1, 2.268, 24.657], [3.037, 1.787, 18.712], [2.36, 8.892, 19.236], [3.336, 9.203, 16.589], [6.356, 7.565, 22.686], [9.989, 6.297, 11.336], [9.882, 4.056, 18.896], [4.087, 4.04, 17.611], [9.503, 1.314, 18.745], [0.215, 5.203, 15.123], [4.607, 7.518, 24.638], [10.116, 9.432, 19.768], [6.409, 2.436, 20.513], [2.854, 10.286, 22.891], [2.943, 6.036, 19.213], [4.562, 8.848, 20.677], [4.604, 6.151, 23.165], [2.82, 2.381, 20.638], [1.969, 8.952, 14.41], [8.154, 3.6, 20.691], [0.606, 2.313, 14.075], [8.41, 5.239, 14.923], [6.431, 8.99, 18.856], [6.678, 8.806, 13.758], [4.384, 8.366, 14.518], [6.377, 6.447, 19.015], [1.862, 2.893, 16.7], [0.607, 0.197, 16.0], [0.256, 0.215, 12.476], [4.609, 8.536, 16.041], [1.171, 6.131, 17.252], [0.521, 9.086, 17.687], [1.016, 6.355, 15.729], [4.384, 10.257, 18.791], [4.467, 1.71, 16.577], [2.335, 6.665, 15.054], [7.926, 5.69, 17.185], [6.656, 2.507, 16.892], [0.212, 7.711, 15.595], [8.599, 9.056, 17.59]]}, "structure_after_r2SCAN": {"cell_angstrom": [10.5, 10.5, 30.0], "elements": "O O Si O Si O Si O O O O Si O Si O O Si O O O O O O Si O O O O Si O O O Si Si Si O O Si O O Si O Si O O Si Si O O Si O Si Si O Si Si O O O O O O O O O O O Si O O Si Si Hf O O Hf O Hf Hf O O O O O O Hf O Hf O O O O O Hf Hf O Hf Hf O O Hf Hf O O Hf Hf Hf O O Hf O Hf O O O O O O Hf Hf O O O Hf O Hf O O O O O O O O O O O O Hf O O O Hf Hf La O O La O La O O O O O P O La P La O O O La O O", "tags": "1110001100010010101011111100111101111010010011000101000010111001101101012222221122122222112122221221112112112121112222121212112111211111211211211111111111111111111111", "positions_angstrom": [[7.594, 7.08, 12.372], [3.278, 5.31, 10.202], [8.632, 7.25, 11.223], [10.055, 2.446, 9.087], [4.059, 4.326, 6.137], [10.076, 6.903, 7.928], [4.548, 5.779, 11.106], [6.532, 3.658, 18.856], [9.13, 8.247, 6.05], [6.52, 6.773, 7.892], [8.006, 0.011, 5.982], [4.419, 8.777, 10.851], [5.602, 4.932, 6.071], [1.937, 6.441, 5.829], [1.286, 7.552, 9.859], [5.473, 0.71, 6.719], [5.999, 3.486, 12.436], [7.048, 4.171, 8.124], [1.454, 3.585, 20.293], [9.766, 10.467, 7.835], [9.019, 0.442, 10.337], [5.796, 8.477, 10.106], [3.411, 9.437, 9.732], [2.958, 0.486, 9.429], [6.838, 3.426, 10.966], [5.877, 9.364, 16.217], [3.003, 5.303, 5.291], [2.064, 6.485, 7.454], [0.588, 7.508, 11.303], [6.902, 3.733, 13.707], [2.0, 3.309, 9.289], [5.17, 2.045, 12.612], [3.913, 1.186, 6.563], [3.281, 2.403, 17.332], [6.245, 4.104, 9.6], [4.592, 9.909, 12.056], [4.866, 4.701, 12.272], [9.46, 9.825, 6.345], [4.82, 3.347, 9.378], [7.665, 1.368, 8.176], [1.809, 9.397, 6.086], [8.125, 7.525, 9.728], [6.841, 5.403, 7.068], [6.835, 9.361, 8.095], [1.538, 7.85, 12.47], [0.933, 2.314, 9.931], [6.793, 7.977, 8.95], [0.389, 10.054, 5.561], [3.007, 0.001, 5.854], [4.074, 1.007, 12.078], [3.948, 2.685, 5.844], [3.388, 4.089, 9.142], [1.074, 7.456, 8.289], [0.328, 6.162, 5.524], [9.141, 1.09, 8.851], [9.542, 6.713, 6.402], [2.653, 1.034, 12.899], [3.537, 4.511, 7.617], [3.778, 1.335, 10.534], [8.113, 10.182, 12.731], [5.844, 5.638, 10.092], [3.166, 1.264, 8.009], [1.465, 8.93, 7.649], [0.854, 2.582, 11.521], [4.182, 7.315, 11.538], [2.218, 7.992, 5.324], [9.728, 8.623, 11.366], [1.078, 1.576, 12.781], [8.254, 5.712, 6.288], [1.398, 0.746, 9.752], [6.946, 0.243, 7.225], [9.34, 10.242, 11.758], [9.87, 8.598, 24.295], [2.866, 2.101, 22.726], [8.115, 4.505, 24.722], [8.119, 0.69, 23.207], [9.864, 2.103, 22.724], [4.617, 0.69, 23.21], [7.134, 7.478, 17.269], [8.135, 0.907, 21.019], [2.866, 7.348, 22.71], [1.118, 9.742, 24.727], [7.954, 8.704, 20.905], [8.121, 9.747, 24.728], [9.868, 4.821, 22.907], [6.369, 8.599, 24.299], [6.367, 10.075, 22.918], [1.12, 5.936, 23.19], [5.02, 7.188, 16.825], [6.563, 1.001, 18.873], [4.615, 9.746, 24.733], [1.114, 1.097, 21.065], [9.873, 7.349, 22.707], [2.868, 3.354, 24.308], [6.367, 3.357, 24.303], [8.116, 2.061, 24.679], [4.765, 4.894, 19.211], [9.866, 3.355, 24.306], [9.869, 10.075, 22.911], [8.078, 6.133, 21.015], [0.116, 1.937, 16.025], [8.188, 4.915, 19.271], [4.619, 2.059, 24.683], [4.576, 3.434, 20.525], [6.276, 7.59, 20.612], [1.118, 0.69, 23.206], [9.915, 2.209, 20.35], [8.735, 2.669, 16.043], [1.118, 7.3, 24.666], [9.658, 7.566, 20.714], [1.118, 4.499, 24.723], [0.959, 5.2, 19.148], [7.5, 7.264, 15.28], [4.627, 0.954, 21.012], [6.368, 4.822, 22.902], [8.121, 7.306, 24.661], [6.363, 2.101, 22.723], [2.87, 4.819, 22.909], [2.98, 7.36, 20.584], [8.119, 5.939, 23.188], [4.715, 6.109, 21.043], [4.619, 4.503, 24.724], [9.778, 6.433, 19.064], [2.868, 8.597, 24.298], [1.052, 6.432, 20.956], [8.178, 10.056, 19.339], [1.114, 2.056, 24.68], [3.017, 1.561, 18.74], [2.367, 8.672, 19.278], [3.323, 9.085, 16.626], [6.37, 7.352, 22.709], [9.969, 6.299, 11.299], [9.901, 3.845, 18.928], [4.091, 3.784, 17.658], [9.548, 1.085, 18.745], [0.223, 5.11, 15.044], [4.622, 7.306, 24.661], [10.111, 9.231, 19.825], [6.415, 2.238, 20.538], [2.868, 10.074, 22.914], [2.958, 5.833, 19.223], [4.571, 8.622, 20.728], [4.618, 5.938, 23.188], [2.826, 2.182, 20.671], [1.951, 8.848, 14.471], [8.163, 3.389, 20.7], [0.565, 2.232, 14.116], [8.413, 5.065, 14.982], [6.436, 8.799, 18.901], [6.701, 8.719, 13.813], [4.388, 8.319, 14.542], [6.373, 6.252, 19.024], [1.787, 2.696, 16.774], [0.558, 0.037, 15.957], [0.239, 0.205, 12.445], [4.61, 8.457, 16.069], [1.209, 5.825, 17.227], [0.532, 8.986, 17.757], [1.053, 6.194, 15.736], [4.393, 10.048, 18.871], [4.369, 1.502, 16.537], [2.361, 6.536, 15.057], [7.931, 5.524, 17.212], [6.526, 2.343, 16.906], [0.276, 7.573, 15.706], [8.599, 8.848, 17.636]]}, "run_times": ["melt and quench of 2 cells with the learned potential PET-MAD, 64 runs (166 atoms): 2,518 to 6,995 s each on 4 vCPUs (AMD EPYC, Intel Xeon).", "r²SCAN relaxation, 128 runs (166 atoms): 120 to 967 s each on 16 vCPUs (AMD EPYC, Intel Xeon).", "HSE06 single point, 4 runs (166 atoms): 465 to 1,938 s each on 16 vCPUs (AMD EPYC, Intel Xeon)."]}